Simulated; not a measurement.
{"formula": "RbVBP2O8(OH)", "space_group": "P2_1/c", "property": "infrared spectrum", "method": {"name": "r²SCAN+U (U = 1 eV on V), from the harmonic vibrations at Γ and the Born charges, with those charges from Berry phases, and with the electronic permittivity in HSE06", "program": "dft", "known_error": "In our tests of r²SCAN on 200 measured infrared and Raman lines of 41 crystals, half of the frequencies were within 1.6% and nine in ten within 7%, soft ones worst, but no intensity was compared with a measurement; none of those tests was on a magnet."}, "notes": ["In our tests HSE06's electronic permittivity was 5% below the measured one in MnO, and 7 to 25% below PBEsol+U's in four oxides.", "By symmetry, the optical modes are 45Ag + 45Bg, seen in Raman spectra alone; and 44Au + 43Bu, seen in infrared spectra alone.", "Only a few kinds of bond are examined in naming a mode's motion, so it may also stretch others.", "The lines are at their harmonic, transverse frequencies. Stability away from Γ wasn't calculated. Intensities are areas, averaged over directions and for a mole of the formula as it's written. A relative one has the largest as 100, and is null where symmetry forbids the line. Brackets give the direction of the field that is absorbed. Only the main shares of the kinetic energy are given.", "Harmonic stretches of bonds to H lie several per cent above the real ones.", "The remaining notes are on the crystal's structure and ground state.", "In our tests on oxides, the gap in r²SCAN with a U missed measured ones by 0.5 eV on average, and was about as often too wide as too narrow.", "r²SCAN+U can choose the wrong magnetic order, or give one to a crystal that really has none."], "caution": "Some of these results are doubtful; see the notes after them.", "structure": {"cell": {"a": 9.43, "b": 8.344, "c": 9.708, "beta": 101.94}, "sites": [["Rb", "4e", 0.1886, 0.0999, 0.0644], ["V", "4e", 0.2096, 0.6511, 0.9382], ["H", "4e", 0.4016, 0.0807, 0.5082], ["B", "4e", 0.3341, 0.061, 0.6965], ["P", "4e", 0.0747, 0.5615, 0.2101], ["P", "4e", 0.4211, 0.7414, 0.721], ["O", "4e", 0.0741, 0.5148, 0.808], ["O", "4e", 0.0894, 0.6643, 0.0829], ["O", "4e", 0.1035, 0.6533, 0.3485], ["O", "4e", 0.1896, 0.0789, 0.7257], ["O", "4e", 0.315, 0.0527, 0.5409], ["O", "4e", 0.3513, 0.6314, 0.8128], ["O", "4e", 0.3595, 0.7162, 0.5653], ["O", "4e", 0.4128, 0.2071, 0.7488], ["O", "4e", 0.4112, 0.5806, 0.2649]], "relaxed_in": "r²SCAN+U (U = 1 eV on V)", "starting_structure": "a measured one from the Crystallography Open Database"}, "values": {"infrared_active_lines": 87, "strongest_line_cm-1": 1012, "its_intensity_km_per_mol": 1599, "total_intensity_km_per_mol": 12281, "highest_polar_longitudinal_frequency_cm-1": 3773, "lines": [{"frequency_cm-1": 48, "symmetry": "Ag", "relative_intensity": null, "raman_active": true, "kinetic_energy": "Rb 77%, O 19%"}, {"frequency_cm-1": 51, "symmetry": "Bg", "relative_intensity": null, "raman_active": true, "kinetic_energy": "Rb 94%"}, {"frequency_cm-1": 55, "symmetry": "Au (∥ b)", "relative_intensity": 0, "raman_active": false, "kinetic_energy": "Rb 95%"}, {"frequency_cm-1": 56, "symmetry": "Bu (⊥ b)", "relative_intensity": 0, "raman_active": false, "kinetic_energy": "Rb 83%"}, {"frequency_cm-1": 59, "symmetry": "Ag", "relative_intensity": null, "raman_active": true, "kinetic_energy": "O 50%, Rb 27%"}, {"frequency_cm-1": 63, "symmetry": "Bg", "relative_intensity": null, "raman_active": true, "kinetic_energy": "O 57%"}, {"frequency_cm-1": 64, "symmetry": "Au (∥ b)", "relative_intensity": 0, "raman_active": false, "kinetic_energy": "Rb 88%"}, {"frequency_cm-1": 66, "symmetry": "Bg", "relative_intensity": null, "raman_active": true, "kinetic_energy": "Rb 87%"}, {"frequency_cm-1": 66, "symmetry": "Ag", "relative_intensity": null, "raman_active": true, "kinetic_energy": "Rb 93%"}, {"frequency_cm-1": 68, "symmetry": "Bu (⊥ b)", "relative_intensity": 1, "raman_active": false, "kinetic_energy": "Rb 70%, O 19%"}, {"frequency_cm-1": 84, "symmetry": "Ag", "relative_intensity": null, "raman_active": true, "kinetic_energy": "Rb 61%, O 26%"}, {"frequency_cm-1": 88, "symmetry": "Bu (⊥ b)", "relative_intensity": 0, "raman_active": false, "kinetic_energy": "Rb 76%, O 18%"}, {"frequency_cm-1": 89, "symmetry": "Au (∥ b)", "relative_intensity": 0, "raman_active": false, "kinetic_energy": "Rb 52%, O 33%"}, {"frequency_cm-1": 90, "symmetry": "Bg", "relative_intensity": null, "raman_active": true, "kinetic_energy": "Rb 90%"}, {"frequency_cm-1": 104, "symmetry": "Ag", "relative_intensity": null, "raman_active": true, "kinetic_energy": "O 64%"}, {"frequency_cm-1": 105, "symmetry": "Au (∥ b)", "relative_intensity": 1, "raman_active": false, "kinetic_energy": "O 51%, Rb 32%"}, {"frequency_cm-1": 107, "symmetry": "Bu (⊥ b)", "relative_intensity": 0, "raman_active": false, "kinetic_energy": "O 78%"}, {"frequency_cm-1": 111, "symmetry": "Bg", "relative_intensity": null, "raman_active": true, "kinetic_energy": "O 71%, P 17%"}, {"frequency_cm-1": 116, "symmetry": "Ag", "relative_intensity": null, "raman_active": true, "kinetic_energy": "O 51%, Rb 25%"}, {"frequency_cm-1": 128, "symmetry": "Au (∥ b)", "relative_intensity": 0, "raman_active": false, "kinetic_energy": "O 66%"}, {"frequency_cm-1": 131, "symmetry": "Bu (⊥ b)", "relative_intensity": 0, "raman_active": false, "kinetic_energy": "O 78%"}, {"frequency_cm-1": 131, "symmetry": "Ag", "relative_intensity": null, "raman_active": true, "kinetic_energy": "O 71%"}, {"frequency_cm-1": 137, "symmetry": "Bg", "relative_intensity": null, "raman_active": true, "kinetic_energy": "O 84%"}, {"frequency_cm-1": 140, "symmetry": "Ag", "relative_intensity": null, "raman_active": true, "kinetic_energy": "O 70%, P 19%"}, {"frequency_cm-1": 140, "symmetry": "Bu (⊥ b)", "relative_intensity": 0, "raman_active": false, "kinetic_energy": "O 74%"}, {"frequency_cm-1": 156, "symmetry": "Au (∥ b)", "relative_intensity": 0, "raman_active": false, "kinetic_energy": "O 77%, P 17%"}, {"frequency_cm-1": 157, "symmetry": "Bg", "relative_intensity": null, "raman_active": true, "kinetic_energy": "O 75%, P 16%"}, {"frequency_cm-1": 159, "symmetry": "Bg", "relative_intensity": null, "raman_active": true, "kinetic_energy": "O 63%, V 18%"}, {"frequency_cm-1": 169, "symmetry": "Au (∥ b)", "relative_intensity": 0, "raman_active": false, "kinetic_energy": "O 65%, P 22%"}, {"frequency_cm-1": 171, "symmetry": "Ag", "relative_intensity": null, "raman_active": true, "kinetic_energy": "O 75%"}, {"frequency_cm-1": 181, "symmetry": "Au (∥ b)", "relative_intensity": 0, "raman_active": false, "kinetic_energy": "O 64%, V 21%"}, {"frequency_cm-1": 186, "symmetry": "Bg", "relative_intensity": null, "raman_active": true, "kinetic_energy": "O 69%, P 20%"}, {"frequency_cm-1": 187, "symmetry": "Ag", "relative_intensity": null, "raman_active": true, "kinetic_energy": "O 88%"}, {"frequency_cm-1": 194, "symmetry": "Bu (⊥ b)", "relative_intensity": 0, "raman_active": false, "kinetic_energy": "O 73%, P 18%"}, {"frequency_cm-1": 197, "symmetry": "Bu (⊥ b)", "relative_intensity": 1, "raman_active": false, "kinetic_energy": "O 78%"}, {"frequency_cm-1": 203, "symmetry": "Au (∥ b)", "relative_intensity": 0, "raman_active": false, "kinetic_energy": "O 79%"}, {"frequency_cm-1": 207, "symmetry": "Bg", "relative_intensity": null, "raman_active": true, "kinetic_energy": "O 63%, V 19%, P 17%"}, {"frequency_cm-1": 208, "symmetry": "Ag", "relative_intensity": null, "raman_active": true, "kinetic_energy": "O 60%, V 24%"}, {"frequency_cm-1": 210, "symmetry": "Bu (⊥ b)", "relative_intensity": 0, "raman_active": false, "kinetic_energy": "O 77%"}, {"frequency_cm-1": 213, "symmetry": "Au (∥ b)", "relative_intensity": 0, "raman_active": false, "kinetic_energy": "O 89%"}, {"frequency_cm-1": 223, "symmetry": "Ag", "relative_intensity": null, "raman_active": true, "kinetic_energy": "O 74%"}, {"frequency_cm-1": 226, "symmetry": "Bg", "relative_intensity": null, "raman_active": true, "kinetic_energy": "O 60%, V 26%"}, {"frequency_cm-1": 227, "symmetry": "Au (∥ b)", "relative_intensity": 0, "raman_active": false, "kinetic_energy": "O 82%"}, {"frequency_cm-1": 227, "symmetry": "Bu (⊥ b)", "relative_intensity": 0, "raman_active": false, "kinetic_energy": "O 63%, V 20%"}, {"frequency_cm-1": 243, "symmetry": "Bg", "relative_intensity": null, "raman_active": true, "kinetic_energy": "O 60%, V 22%"}, {"frequency_cm-1": 249, "symmetry": "Ag", "relative_intensity": null, "raman_active": true, "kinetic_energy": "O 74%"}, {"frequency_cm-1": 254, "symmetry": "Au (∥ b)", "relative_intensity": 0, "raman_active": false, "kinetic_energy": "O 80%"}, {"frequency_cm-1": 255, "symmetry": "Bg", "relative_intensity": null, "raman_active": true, "kinetic_energy": "O 89%"}, {"frequency_cm-1": 256, "symmetry": "Ag", "relative_intensity": null, "raman_active": true, "kinetic_energy": "O 81%, P 15%"}, {"frequency_cm-1": 264, "symmetry": "Bu (⊥ b)", "relative_intensity": 0, "raman_active": false, "kinetic_energy": "O 85%"}, {"frequency_cm-1": 268, "symmetry": "Au (∥ b)", "relative_intensity": 0, "raman_active": false, "kinetic_energy": "O 53%, V 41%"}, {"frequency_cm-1": 279, "symmetry": "Bu (⊥ b)", "relative_intensity": 2, "raman_active": false, "kinetic_energy": "O 53%, V 40%"}, {"frequency_cm-1": 283, "symmetry": "Au (∥ b)", "relative_intensity": 0, "raman_active": false, "kinetic_energy": "O 77%, P 22%"}, {"frequency_cm-1": 284, "symmetry": "Bg", "relative_intensity": null, "raman_active": true, "kinetic_energy": "O 47%, V 38%"}, {"frequency_cm-1": 285, "symmetry": "Ag", "relative_intensity": null, "raman_active": true, "kinetic_energy": "V 60%, O 35%"}, {"frequency_cm-1": 293, "symmetry": "Bg", "relative_intensity": null, "raman_active": true, "kinetic_energy": "O 80%, V 16%"}, {"frequency_cm-1": 297, "symmetry": "Bg", "relative_intensity": null, "raman_active": true, "kinetic_energy": "O 86%"}, {"frequency_cm-1": 300, "symmetry": "Bu (⊥ b)", "relative_intensity": 10, "raman_active": false, "kinetic_energy": "O 60%, V 29%"}, {"frequency_cm-1": 310, "symmetry": "Ag", "relative_intensity": null, "raman_active": true, "kinetic_energy": "O 90%"}, {"frequency_cm-1": 314, "symmetry": "Bu (⊥ b)", "relative_intensity": 5, "raman_active": false, "kinetic_energy": "O 75%"}, {"frequency_cm-1": 316, "symmetry": "Ag", "relative_intensity": null, "raman_active": true, "kinetic_energy": "O 74%"}, {"frequency_cm-1": 318, "symmetry": "Bg", "relative_intensity": null, "raman_active": true, "kinetic_energy": "O 66%, V 19%"}, {"frequency_cm-1": 319, "symmetry": "Au (∥ b)", "relative_intensity": 0, "raman_active": false, "kinetic_energy": "O 74%"}, {"frequency_cm-1": 330, "symmetry": "Bu (⊥ b)", "relative_intensity": 4, "raman_active": false, "kinetic_energy": "O 73%"}, {"frequency_cm-1": 340, "symmetry": "Au (∥ b)", "relative_intensity": 6, "raman_active": false, "kinetic_energy": "O 53%, V 34%"}, {"frequency_cm-1": 345, "symmetry": "Bu (⊥ b)", "relative_intensity": 29, "raman_active": false, "kinetic_energy": "O 56%, V 41%"}, {"frequency_cm-1": 351, "symmetry": "Au (∥ b)", "relative_intensity": 5, "raman_active": false, "kinetic_energy": "O 59%, V 36%"}, {"frequency_cm-1": 360, "symmetry": "Ag", "relative_intensity": null, "raman_active": true, "kinetic_energy": "O 47%, V 31%, P 18%"}, {"frequency_cm-1": 364, "symmetry": "Bg", "relative_intensity": null, "raman_active": true, "kinetic_energy": "O 68%, V 24%"}, {"frequency_cm-1": 368, "symmetry": "Au (∥ b)", "relative_intensity": 4, "raman_active": false, "kinetic_energy": "O 64%, V 23%"}, {"frequency_cm-1": 377, "symmetry": "Ag", "relative_intensity": null, "raman_active": true, "kinetic_energy": "O 75%, V 15%"}, {"frequency_cm-1": 381, "symmetry": "Bu (⊥ b)", "relative_intensity": 13, "raman_active": false, "kinetic_energy": "O 75%"}, {"frequency_cm-1": 386, "symmetry": "Bg", "relative_intensity": null, "raman_active": true, "kinetic_energy": "O 80%"}, {"frequency_cm-1": 394, "symmetry": "Au (∥ b)", "relative_intensity": 7, "raman_active": false, "kinetic_energy": "O 76%"}, {"frequency_cm-1": 409, "symmetry": "Bg", "relative_intensity": null, "raman_active": true, "kinetic_energy": "O 68%, V 24%"}, {"frequency_cm-1": 411, "symmetry": "Au (∥ b)", "relative_intensity": 0, "raman_active": false, "kinetic_energy": "O 91%"}, {"frequency_cm-1": 412, "symmetry": "Ag", "relative_intensity": null, "raman_active": true, "kinetic_energy": "O 74%, V 17%"}, {"frequency_cm-1": 418, "symmetry": "Bu (⊥ b)", "relative_intensity": 5, "raman_active": false, "kinetic_energy": "O 79%"}, {"frequency_cm-1": 426, "symmetry": "Ag", "relative_intensity": null, "raman_active": true, "kinetic_energy": "O 84%"}, {"frequency_cm-1": 431, "symmetry": "Bu (⊥ b)", "relative_intensity": 2, "raman_active": false, "kinetic_energy": "O 75%"}, {"frequency_cm-1": 438, "symmetry": "Ag", "relative_intensity": null, "raman_active": true, "kinetic_energy": "O 93%"}, {"frequency_cm-1": 443, "symmetry": "Au (∥ b)", "relative_intensity": 0, "raman_active": false, "kinetic_energy": "O 78%"}, {"frequency_cm-1": 443, "symmetry": "Bg", "relative_intensity": null, "raman_active": true, "kinetic_energy": "O 88%"}, {"frequency_cm-1": 448, "symmetry": "Bg", "relative_intensity": null, "raman_active": true, "kinetic_energy": "O 81%"}, {"frequency_cm-1": 450, "symmetry": "Bu (⊥ b)", "relative_intensity": 0, "raman_active": false, "kinetic_energy": "O 84%"}, {"frequency_cm-1": 463, "symmetry": "Au (∥ b)", "relative_intensity": 9, "raman_active": false, "kinetic_energy": "H 59%, O 32%", "motion": "turns OH groups"}, {"frequency_cm-1": 467, "symmetry": "Bu (⊥ b)", "relative_intensity": 4, "raman_active": false, "kinetic_energy": "O 47%, H 38%"}, {"frequency_cm-1": 479, "symmetry": "Ag", "relative_intensity": null, "raman_active": true, "kinetic_energy": "O 76%"}, {"frequency_cm-1": 483, "symmetry": "Bg", "relative_intensity": null, "raman_active": true, "kinetic_energy": "O 70%, P 16%"}, {"frequency_cm-1": 489, "symmetry": "Bu (⊥ b)", "relative_intensity": 3, "raman_active": false, "kinetic_energy": "O 74%"}, {"frequency_cm-1": 490, "symmetry": "Au (∥ b)", "relative_intensity": 2, "raman_active": false, "kinetic_energy": "O 69%, P 21%"}, {"frequency_cm-1": 491, "symmetry": "Bg", "relative_intensity": null, "raman_active": true, "kinetic_energy": "O 80%"}, {"frequency_cm-1": 493, "symmetry": "Ag", "relative_intensity": null, "raman_active": true, "kinetic_energy": "O 72%, P 20%"}, {"frequency_cm-1": 494, "symmetry": "Au (∥ b)", "relative_intensity": 0, "raman_active": false, "kinetic_energy": "O 77%"}, {"frequency_cm-1": 512, "symmetry": "Bu (⊥ b)", "relative_intensity": 0, "raman_active": false, "kinetic_energy": "O 67%, H 26%"}, {"frequency_cm-1": 524, "symmetry": "Ag", "relative_intensity": null, "raman_active": true, "kinetic_energy": "O 69%, H 17%"}, {"frequency_cm-1": 541, "symmetry": "Au (∥ b)", "relative_intensity": 2, "raman_active": false, "kinetic_energy": "O 74%"}, {"frequency_cm-1": 543, "symmetry": "Bu (⊥ b)", "relative_intensity": 1, "raman_active": false, "kinetic_energy": "O 64%, P 26%"}, {"frequency_cm-1": 545, "symmetry": "Bg", "relative_intensity": null, "raman_active": true, "kinetic_energy": "O 83%"}, {"frequency_cm-1": 547, "symmetry": "Bg", "relative_intensity": null, "raman_active": true, "kinetic_energy": "O 67%, P 22%"}, {"frequency_cm-1": 548, "symmetry": "Bu (⊥ b)", "relative_intensity": 4, "raman_active": false, "kinetic_energy": "O 77%"}, {"frequency_cm-1": 561, "symmetry": "Ag", "relative_intensity": null, "raman_active": true, "kinetic_energy": "O 60%, P 21%"}, {"frequency_cm-1": 565, "symmetry": "Au (∥ b)", "relative_intensity": 0, "raman_active": false, "kinetic_energy": "O 72%, P 19%"}, {"frequency_cm-1": 569, "symmetry": "Ag", "relative_intensity": null, "raman_active": true, "kinetic_energy": "O 71%"}, {"frequency_cm-1": 569, "symmetry": "Bg", "relative_intensity": null, "raman_active": true, "kinetic_energy": "O 55%, H 22%"}, {"frequency_cm-1": 570, "symmetry": "Bu (⊥ b)", "relative_intensity": 25, "raman_active": false, "kinetic_energy": "O 68%, P 18%"}, {"frequency_cm-1": 580, "symmetry": "Bg", "relative_intensity": null, "raman_active": true, "kinetic_energy": "O 45%, H 29%, P 16%"}, {"frequency_cm-1": 581, "symmetry": "Au (∥ b)", "relative_intensity": 2, "raman_active": false, "kinetic_energy": "O 67%, P 24%"}, {"frequency_cm-1": 586, "symmetry": "Ag", "relative_intensity": null, "raman_active": true, "kinetic_energy": "O 70%, P 22%"}, {"frequency_cm-1": 589, "symmetry": "Au (∥ b)", "relative_intensity": 13, "raman_active": false, "kinetic_energy": "O 70%, P 19%"}, {"frequency_cm-1": 599, "symmetry": "Bu (⊥ b)", "relative_intensity": 1, "raman_active": false, "kinetic_energy": "O 68%, P 23%"}, {"frequency_cm-1": 602, "symmetry": "Bg", "relative_intensity": null, "raman_active": true, "kinetic_energy": "O 72%, P 22%"}, {"frequency_cm-1": 603, "symmetry": "Bu (⊥ b)", "relative_intensity": 3, "raman_active": false, "kinetic_energy": "O 70%, P 17%"}, {"frequency_cm-1": 610, "symmetry": "Ag", "relative_intensity": null, "raman_active": true, "kinetic_energy": "O 67%, P 24%"}, {"frequency_cm-1": 612, "symmetry": "Au (∥ b)", "relative_intensity": 0, "raman_active": false, "kinetic_energy": "O 71%, P 20%"}, {"frequency_cm-1": 616, "symmetry": "Ag", "relative_intensity": null, "raman_active": true, "kinetic_energy": "H 50%, O 38%"}, {"frequency_cm-1": 623, "symmetry": "Bg", "relative_intensity": null, "raman_active": true, "kinetic_energy": "O 53%, H 28%, P 18%"}, {"frequency_cm-1": 638, "symmetry": "Au (∥ b)", "relative_intensity": 8, "raman_active": false, "kinetic_energy": "O 78%, P 16%"}, {"frequency_cm-1": 639, "symmetry": "Bu (⊥ b)", "relative_intensity": 2, "raman_active": false, "kinetic_energy": "O 69%, P 22%"}, {"frequency_cm-1": 653, "symmetry": "Bg", "relative_intensity": null, "raman_active": true, "kinetic_energy": "O 66%"}, {"frequency_cm-1": 654, "symmetry": "Ag", "relative_intensity": null, "raman_active": true, "kinetic_energy": "O 70%"}, {"frequency_cm-1": 695, "symmetry": "Ag", "relative_intensity": null, "raman_active": true, "kinetic_energy": "O 76%, P 20%"}, {"frequency_cm-1": 700, "symmetry": "Au (∥ b)", "relative_intensity": 10, "raman_active": false, "kinetic_energy": "O 74%, P 21%"}, {"frequency_cm-1": 700, "symmetry": "Bu (⊥ b)", "relative_intensity": 0, "raman_active": false, "kinetic_energy": "O 80%, P 17%"}, {"frequency_cm-1": 706, "symmetry": "Bg", "relative_intensity": null, "raman_active": true, "kinetic_energy": "O 78%"}, {"frequency_cm-1": 853, "symmetry": "Au (∥ b)", "relative_intensity": 6, "raman_active": false, "kinetic_energy": "O 38%, B 35%"}, {"frequency_cm-1": 854, "symmetry": "Ag", "relative_intensity": null, "raman_active": true, "kinetic_energy": "O 38%, B 33%, P 15%"}, {"frequency_cm-1": 858, "symmetry": "Bg", "relative_intensity": null, "raman_active": true, "kinetic_energy": "O 40%, B 30%, P 17%"}, {"frequency_cm-1": 866, "symmetry": "Bu (⊥ b)", "relative_intensity": 6, "raman_active": false, "kinetic_energy": "O 46%, B 31%"}, {"frequency_cm-1": 905, "symmetry": "Bg", "relative_intensity": null, "raman_active": true, "kinetic_energy": "O 47%, B 42%"}, {"frequency_cm-1": 911, "symmetry": "Bu (⊥ b)", "relative_intensity": 10, "raman_active": false, "kinetic_energy": "B 58%, O 28%", "motion": "stretches B–O"}, {"frequency_cm-1": 912, "symmetry": "Ag", "relative_intensity": null, "raman_active": true, "kinetic_energy": "B 63%, O 29%", "motion": "stretches B–O"}, {"frequency_cm-1": 916, "symmetry": "Au (∥ b)", "relative_intensity": 19, "raman_active": false, "kinetic_energy": "B 64%, O 32%", "motion": "stretches B–O"}, {"frequency_cm-1": 927, "symmetry": "Bu (⊥ b)", "relative_intensity": 8, "raman_active": false, "kinetic_energy": "B 52%, O 44%", "motion": "stretches B–O"}, {"frequency_cm-1": 937, "symmetry": "Au (∥ b)", "relative_intensity": 5, "raman_active": false, "kinetic_energy": "O 45%, B 43%", "motion": "stretches B–O"}, {"frequency_cm-1": 939, "symmetry": "Bg", "relative_intensity": null, "raman_active": true, "kinetic_energy": "B 62%, O 34%", "motion": "stretches B–O"}, {"frequency_cm-1": 944, "symmetry": "Ag", "relative_intensity": null, "raman_active": true, "kinetic_energy": "B 58%, O 41%", "motion": "stretches B–O"}, {"frequency_cm-1": 949, "symmetry": "Bg", "relative_intensity": null, "raman_active": true, "kinetic_energy": "O 67%, P 20%", "motion": "stretches P–O"}, {"frequency_cm-1": 955, "symmetry": "Au (∥ b)", "relative_intensity": 45, "raman_active": false, "kinetic_energy": "O 62%, B 20%, P 16%", "motion": "stretches P–O and B–O"}, {"frequency_cm-1": 957, "symmetry": "Bu (⊥ b)", "relative_intensity": 92, "raman_active": false, "kinetic_energy": "O 69%, P 21%", "motion": "stretches P–O"}, {"frequency_cm-1": 969, "symmetry": "Ag", "relative_intensity": null, "raman_active": true, "kinetic_energy": "O 68%, P 23%", "motion": "stretches P–O"}, {"frequency_cm-1": 1001, "symmetry": "Au (∥ b)", "relative_intensity": 13, "raman_active": false, "kinetic_energy": "O 59%, P 28%", "motion": "stretches P–O"}, {"frequency_cm-1": 1001, "symmetry": "Ag", "relative_intensity": null, "raman_active": true, "kinetic_energy": "O 62%, P 26%", "motion": "stretches P–O"}, {"frequency_cm-1": 1012, "symmetry": "Bg", "relative_intensity": null, "raman_active": true, "kinetic_energy": "O 65%, H 22%", "motion": "stretches P–O"}, {"frequency_cm-1": 1012, "symmetry": "Bu (⊥ b)", "relative_intensity": 100, "raman_active": false, "kinetic_energy": "O 58%, P 30%", "motion": "stretches P–O"}, {"frequency_cm-1": 1015, "symmetry": "Ag", "relative_intensity": null, "raman_active": true, "kinetic_energy": "O 52%, P 31%", "motion": "stretches P–O"}, {"frequency_cm-1": 1028, "symmetry": "Bu (⊥ b)", "relative_intensity": 3, "raman_active": false, "kinetic_energy": "O 60%, P 26%", "motion": "stretches P–O"}, {"frequency_cm-1": 1035, "symmetry": "Au (∥ b)", "relative_intensity": 12, "raman_active": false, "kinetic_energy": "O 57%, H 19%, P 15%", "motion": "stretches P–O"}, {"frequency_cm-1": 1041, "symmetry": "Ag", "relative_intensity": null, "raman_active": true, "kinetic_energy": "O 50%, H 28%, P 18%", "motion": "stretches P–O"}, {"frequency_cm-1": 1042, "symmetry": "Bg", "relative_intensity": null, "raman_active": true, "kinetic_energy": "O 65%, P 31%", "motion": "stretches P–O"}, {"frequency_cm-1": 1057, "symmetry": "Au (∥ b)", "relative_intensity": 22, "raman_active": false, "kinetic_energy": "O 64%, P 16%", "motion": "stretches P–O"}, {"frequency_cm-1": 1061, "symmetry": "Bu (⊥ b)", "relative_intensity": 76, "raman_active": false, "kinetic_energy": "O 67%, P 27%", "motion": "stretches P–O"}, {"frequency_cm-1": 1065, "symmetry": "Ag", "relative_intensity": null, "raman_active": true, "kinetic_energy": "O 70%, P 21%", "motion": "stretches P–O"}, {"frequency_cm-1": 1072, "symmetry": "Bg", "relative_intensity": null, "raman_active": true, "kinetic_energy": "O 51%, P 21%", "motion": "stretches P–O"}, {"frequency_cm-1": 1073, "symmetry": "Ag", "relative_intensity": null, "raman_active": true, "kinetic_energy": "O 58%, P 41%", "motion": "stretches P–O"}, {"frequency_cm-1": 1075, "symmetry": "Au (∥ b)", "relative_intensity": 19, "raman_active": false, "kinetic_energy": "O 61%, P 38%", "motion": "stretches P–O"}, {"frequency_cm-1": 1079, "symmetry": "Bu (⊥ b)", "relative_intensity": 62, "raman_active": false, "kinetic_energy": "O 63%, P 32%", "motion": "stretches P–O"}, {"frequency_cm-1": 1083, "symmetry": "Bg", "relative_intensity": null, "raman_active": true, "kinetic_energy": "O 57%, P 40%", "motion": "stretches P–O"}, {"frequency_cm-1": 1087, "symmetry": "Au (∥ b)", "relative_intensity": 12, "raman_active": false, "kinetic_energy": "O 70%, P 25%", "motion": "stretches P–O"}, {"frequency_cm-1": 1094, "symmetry": "Ag", "relative_intensity": null, "raman_active": true, "kinetic_energy": "O 73%, P 21%", "motion": "stretches P–O"}, {"frequency_cm-1": 1111, "symmetry": "Bg", "relative_intensity": null, "raman_active": true, "kinetic_energy": "O 61%, B 20%, P 19%", "motion": "stretches P–O"}, {"frequency_cm-1": 1116, "symmetry": "Bu (⊥ b)", "relative_intensity": 27, "raman_active": false, "kinetic_energy": "O 49%, B 25%", "motion": "stretches P–O and B–O"}, {"frequency_cm-1": 1123, "symmetry": "Au (∥ b)", "relative_intensity": 3, "raman_active": false, "kinetic_energy": "O 73%, P 24%", "motion": "stretches P–O"}, {"frequency_cm-1": 1131, "symmetry": "Bu (⊥ b)", "relative_intensity": 9, "raman_active": false, "kinetic_energy": "O 65%, P 22%", "motion": "stretches P–O"}, {"frequency_cm-1": 1137, "symmetry": "Ag", "relative_intensity": null, "raman_active": true, "kinetic_energy": "O 71%, P 27%", "motion": "stretches P–O"}, {"frequency_cm-1": 1139, "symmetry": "Bg", "relative_intensity": null, "raman_active": true, "kinetic_energy": "O 69%, P 28%", "motion": "stretches P–O"}, {"frequency_cm-1": 1157, "symmetry": "Bu (⊥ b)", "relative_intensity": 7, "raman_active": false, "kinetic_energy": "O 45%, H 21%, B 20%"}, {"frequency_cm-1": 1158, "symmetry": "Ag", "relative_intensity": null, "raman_active": true, "kinetic_energy": "B 39%, O 35%, H 19%", "motion": "stretches B–O"}, {"frequency_cm-1": 1158, "symmetry": "Bg", "relative_intensity": null, "raman_active": true, "kinetic_energy": "B 37%, O 35%, H 22%", "motion": "stretches B–O"}, {"frequency_cm-1": 1162, "symmetry": "Au (∥ b)", "relative_intensity": 3, "raman_active": false, "kinetic_energy": "O 41%, B 22%, H 19%", "motion": "stretches P–O"}, {"frequency_cm-1": 1201, "symmetry": "Bu (⊥ b)", "relative_intensity": 0, "raman_active": false, "kinetic_energy": "O 53%, P 30%", "motion": "stretches P–O"}, {"frequency_cm-1": 1206, "symmetry": "Au (∥ b)", "relative_intensity": 0, "raman_active": false, "kinetic_energy": "O 45%, P 25%, H 17%", "motion": "stretches P–O"}, {"frequency_cm-1": 1215, "symmetry": "Bg", "relative_intensity": null, "raman_active": true, "kinetic_energy": "O 58%, P 39%", "motion": "stretches P–O"}, {"frequency_cm-1": 3767, "symmetry": "Ag", "relative_intensity": null, "raman_active": true, "kinetic_energy": "H 94%", "motion": "stretches O–H"}, {"frequency_cm-1": 3767, "symmetry": "Bg", "relative_intensity": null, "raman_active": true, "kinetic_energy": "H 94%", "motion": "stretches O–H"}, {"frequency_cm-1": 3770, "symmetry": "Bu (⊥ b)", "relative_intensity": 11, "raman_active": false, "kinetic_energy": "H 94%", "motion": "stretches O–H"}, {"frequency_cm-1": 3770, "symmetry": "Au (∥ b)", "relative_intensity": 1, "raman_active": false, "kinetic_energy": "H 94%", "motion": "stretches O–H"}]}, "ground_state": {"method": "r²SCAN+U", "program": "dft", "energy_above_hull_meV_per_atom": 0, "magnetic_order": "ferromagnetic", "kind_of_order_is_decided_in_this_method": false}, "notes_on_the_results": {"notes": ["The second strongest line, at 957 cm⁻¹, is 92% as strong as the strongest, so a small error could make them change places.", "The Born charges, as means over directions and each element's atoms, are 1.28 for Rb, 3.65 for V, 0.42 for H, 2.53 for B, 3.81 for P and −1.72 for O. A line's dipole needn't follow from the mean Born charges, since their principal values run from 2.79 to 4.28 for V, from 2.06 to 3.19 for B, from 3.00 to 4.47 for P and from −3.47 to −0.76 for O.", "The remaining notes are on the crystal's structure and ground state.", "The magnetic order is undecided, since the lowest states are too close to rank with confidence."]}, "run_times": {"this_property": ["r²SCAN+U finite-difference Γ-point phonons with their ground state (60 atoms, 24 k-points, spin-polarised): 2.5 h on 16 vCPUs (Intel Xeon).", "r²SCAN+U single point with Berry-phase polarisation, 91 runs (60 atoms, 36 k-points, spin-polarised): 25 s to 5.7 min each on 16 vCPUs, summing to 3.5 h.", "HSE06 single point (60 atoms, 8 k-points, spin-polarised): 48 min on 16 vCPUs (Intel Xeon).", "HSE06 DFPT permittivity and Born charges with their ground state (60 atoms, 8 k-points, further k-points of its own for the field's response, spin-polarised): 21 min on 32 vCPUs (Intel Xeon).", "Together these used 121 vCPU-hours."]}}